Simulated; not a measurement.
{"title": "Diffusion of Ru through Al, by vacancies", "series": ["Guests in Al, on the host's site", "Ru in elemental metals, on the host's site"], "method": "Plane-wave PAW DFT in our DFT code, in a neutral periodic cell of the ideal crystal, of fixed size, at 0 K, with no zero-point energy or spin–orbit coupling. The learned potential PET-MAD-S 1.6 proposed starting structures, and gives none of the values. r²SCAN relaxed them with quicker settings: a 2×2×2 k-mesh, a smearing of 0.2 eV, coarser grids, larger cores for a host's late metals, and plane waves that fade out around 390 eV. r²SCAN's energies are single points at those structures, on a 9×9×9 mesh (interpolated from a coarser one) with that cutoff at 450 eV and a search for lower electronic and magnetic states, and are extrapolated from a smearing of 0.1 eV to none. PBEsol, RPBE and optB86b-vdW gave single points on the coarse mesh, with spin only where r²SCAN has moments and with those structures stretched to each one's own lattice, and take r²SCAN's correction for the mesh.", "search": "The potential found 5 forms and tried 26 paths between them. r²SCAN then made 6 relaxations, screened the saddles that could matter by single points, and made 4 climbing-image elastic bands, from bent starts. No saddle's vibrations were calculated. The search allows one vacancy, within 5.1 Å of the guest, and at most one host atom on a wrong site, so it leaves out clusters of vacancies. This is diffusion through the perfect lattice, while in a real film grain boundaries are often much faster.", "definitions": "The migration barrier is the highest saddle of the lowest path found on which the guest can travel without end, over the defect's lowest form. The pair has to travel as a whole, so the vacancy must also get round the guest, or leave it and come back. A binding energy is positive where the two attract. The activation energies are the highest saddle over the lone guest on its site, with and without the cost of making the vacancy, and hold at low temperature while few guests are paired. But where a vacancy costs less than the binding energy, most guests on these sites are paired in equilibrium, so the one with equilibrium vacancies counts from the pair, and equals the migration barrier. Clusters aren't allowed for. A guest that prefers another sort of site has to pay that difference too. A removed host atom joins the host. A relaxation volume is by how much the defect would swell a free crystal, and directions are on the conventional cell's three axes.", "known_errors": "Against measurements, the main method's activation energies were 7% off on average (0.23 eV, and at worst 32% too low, for Pt in Pt) for self-diffusion in 9 metals, and 6% off on average (0.22 eV, and at worst 17% too high, for Al in Zr) for 14 solutes in Ni, W, Ti and Zr. Differences between guests in one host were off by 0.28 eV, which is 74% of their mean size, and 10 of the 11 over 0.3 eV had the right sign. That misses our mark for the differences. The barrier wasn't checked apart from the other terms. In tests, a final mesh 1.6 times as dense moved 9 barriers by 0.01 eV on average (0.4% of their size, and 0.03 eV at most), and 21 vacancies' formation energies by 0.03 eV on average (1.4% of their size, and 0.13 eV at most). Cells of twice the size moved 14 barriers by 0.09 eV on average (3.0% of their size, and 0.39 eV at most), and 12 vacancies' formation energies by 0.07 eV on average (2.3% of their size, and 0.29 eV at most). VASP in our DFT code's place moved 7 barriers by 0.01 eV on average (0.3% of their size, and 0.02 eV at most), and 4 vacancies' formation energies by 0.01 eV on average (0.3% of their size, and 0.02 eV at most). The search can miss a lower path or form. Of 53 routes that a test searched again, twice as hard and with other potentials, 4 ended with a saddle or a resting form over 0.1 eV lower, and 2 with one that much higher, by up to 23% of the barrier. Binding energies are less sure in proportion. The denser mesh moved 7 of them by 0.03 eV on average (9% of their size, and 0.06 eV at most), and the larger cells moved 10 by 0.04 eV (10%, and 0.14 eV at most).", "host": {"name": "Al", "structure": "face-centred cubic", "space_group": "Fm-3m (225)", "r²SCAN lattice constants, Å": [3.995, 3.995, 3.995], "r²SCAN bulk modulus, GPa": 91, "supercell": "108 sites, at least 11.98 Å from their images"}, "values": {"migration barrier, eV": {"r²SCAN": 2.12, "PBEsol": 1.95, "RPBE": 1.8, "optB86b-vdW": 1.84}, "vacancy's formation energy, eV": {"r²SCAN": 0.73, "PBEsol": 0.69, "RPBE": 0.55, "optB86b-vdW": 0.52}, "activation energy with equilibrium vacancies, eV": {"r²SCAN": 2.86, "PBEsol": 2.68, "RPBE": 2.4, "optB86b-vdW": 2.42}, "binding energy of the lowest pair, eV": {"r²SCAN": -0.01, "PBEsol": -0.04, "RPBE": -0.06, "optB86b-vdW": -0.06}, "activation energy at a fixed concentration of vacancies, eV": {"r²SCAN": 2.13, "PBEsol": 1.99, "RPBE": 1.85, "optB86b-vdW": 1.9}, "r²SCAN binding energy of a pair 4.89 Å apart, eV": -0.03, "the path's highest hop that moves the guest": {"in which": "the guest moves 3.13 Å", "its top over the lowest pair, eV": {"r²SCAN": 2.12, "PBEsol": 1.95, "RPBE": 1.8, "optB86b-vdW": 1.84}}, "directions": "That barrier is for travel in all three dimensions.", "agreement": "r²SCAN, PBEsol, RPBE and optB86b-vdW put the migration barrier from 1.80 to 2.12 eV, a spread of 15% of r²SCAN's value."}, "rates": {"about": "Each is log₁₀ of a rate in s⁻¹, as ν exp(−E/kT) with that functional's energy. ν is 3.2 THz, the frequency in a sine-shaped well of the limiting hop's r²SCAN height, length and mass. That leaves out the entropy and the number of equivalent hops, which can add two or more decades, and an error of 0.1 eV is 0.75 decades at 400 °C.", "one pair's passages over the highest saddle": {"100 °C": {"r²SCAN": -16.1, "PBEsol": -13.8, "RPBE": -11.8, "optB86b-vdW": -12.4}, "400 °C": {"r²SCAN": -3.4, "PBEsol": -2.1, "RPBE": -1.0, "optB86b-vdW": -1.3}, "800 °C": {"r²SCAN": 2.5, "PBEsol": 3.4, "RPBE": 4.1, "optB86b-vdW": 3.9}}, "one guest atom's, with equilibrium vacancies": {"100 °C": {"r²SCAN": -26.2, "PBEsol": -23.7, "RPBE": -19.9, "optB86b-vdW": -20.2}, "400 °C": {"r²SCAN": -8.9, "PBEsol": -7.6, "RPBE": -5.5, "optB86b-vdW": -5.6}, "800 °C": {"r²SCAN": -1.0, "PBEsol": -0.1, "RPBE": 1.2, "optB86b-vdW": 1.1}}}, "the lowest form, in r²SCAN": {"form": "The guest is on a site of Al, 0.05 Å from its centre. Empty site: Al (3.9 Å from the guest).", "guest's nearest atoms' distances, Å": {"Al": [2.73, 2.73, 2.73, 2.73, 2.76, 2.77, 2.77, 2.77, 2.79, 2.79, 2.79, 2.79]}, "guest's moment, μB": 0.0, "relaxation volume, Å³": -12.2, "atoms around the guest (x y z from it, Å)": "Al 0.00 1.95 1.91; Al -1.95 0.00 1.91; Al 0.00 -1.95 1.91; Al 1.95 0.00 1.91; Al -1.95 1.95 -0.05; Al 1.96 1.95 -0.05; Al -1.95 -1.96 -0.05; Al 1.96 -1.96 -0.05; Al -1.95 0.00 -1.99; Al 0.00 1.95 -1.99; Al 1.95 0.00 -1.99; Al 0.00 -1.95 -1.99"}, "the highest saddle, in r²SCAN": {"on a hop in which": "the guest moves 3.13 Å", "guest's nearest atoms' distances, Å": {"Al": [2.44, 2.44, 2.59, 2.6, 2.63, 2.63]}, "guest's moment, μB": 0.0, "relaxation volume, Å³": -6.3, "atoms around the guest (x y z from it, Å)": "Al -0.76 2.19 0.76; Al -0.76 -2.19 0.76; Al 1.18 1.98 -1.18; Al 1.18 -1.99 -1.18; Al -2.55 0.00 0.61; Al -0.61 0.00 2.56; Al 3.13 0.00 -1.15; Al 1.15 0.00 -3.13"}, "path": {"about": "Energies here are r²SCAN's with the quicker settings, over form A, which is the lowest with the final ones. These hops can be repeated without end, and each round advances the guest by 1.41 Å along [1 -1 0] on average.", "forms": {"A": {"energy, eV": 0.0, "form": "The guest is on a site of Al, 0.05 Å from its centre. Empty site: Al (3.9 Å from the guest)."}, "B": {"energy, eV": -0.05, "form": "The guest is on a site of Al, 0.04 Å from its centre. Empty site: Al (4.9 Å from the guest)."}, "C": {"energy, eV": 0.01, "form": "The guest is on a site of Al, 0.15 Å from its centre. Empty site: Al (3.0 Å from the guest)."}}, "hops": [{"from": "B", "to": "A", "in which": "an atom of Al moves 2.69 Å", "top, eV": 0.67}, {"from": "A", "to": "C", "in which": "an atom of Al moves 2.83 Å", "top, eV": 0.97}, {"from": "C", "to": "C", "in which": "the guest moves 3.13 Å", "top, eV": 2.09}, {"from": "C", "to": "A", "in which": "an atom of Al moves 2.83 Å", "top, eV": 0.97}, {"from": "A", "to": "B", "in which": "an atom of Al moves 2.69 Å", "top, eV": 0.67}]}, "run_times": ["r²SCAN relaxation of the perfect supercell, in our DFT code (108 atoms): 19 s on 16 vCPUs (AMD EPYC).", "r²SCAN single points at the full cutoff, on the fine mesh with a search for lower electronic states, and on the coarse mesh, in our DFT code, 7 runs (107 to 108 atoms): 19 to 33 s each on one H100.", "single points in PBEsol, RPBE, optB86b-vdW, in our DFT code, 4 runs (107 to 108 atoms): 8 to 20 s each on one H100.", "relaxations of a reference crystal or molecule in each functional, in our DFT code, 4 runs (1 to 2 atoms): 5 to 13 s each on 8 vCPUs (AMD EPYC).", "a search for forms and paths with the learned potential PET-MAD-S 1.6, which only proposes structures (107 atoms): 711 s on 8 vCPUs (AMD EPYC).", "a stretch of the search for the lowest path, which is many r²SCAN relaxations and elastic bands, in our DFT code (107 atoms): 61 s on one H100.", "a search for single sites' forms with the learned potential PET-MAD-S 1.6, which only proposes structures, 2 runs (107 to 108 atoms): 69 to 176 s each on 4 vCPUs (AMD EPYC).", "r²SCAN relaxations of one site, in our DFT code, 2 runs (107 to 108 atoms): 16 to 114 s each on 8 vCPUs (AMD EPYC, AMD EPYC 9755)."]}